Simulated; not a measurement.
{"formula": "ScAl(BO3)2", "space_group": "R-3", "property": "quasiparticle band gap", "method": {"name": "G₀W₀ from r²SCAN, without phonons or spin–orbit coupling", "program": "dft", "known_error": "In our tests on 11 crystals to which it gave over 7 eV, G₀W₀ from r²SCAN missed the measured band gap by 0.45 eV on average and by up to 0.9, and was too wide in all five oxides and too narrow in three of four fluorides."}, "notes": ["Excitons absorb light below this gap: by some tens of meV in a covalent semiconductor, by up to several tenths of an eV in an oxide, and by 1 to 4 eV where molecular ions or separate groups, such as NO₂⁻ or VO₄³⁻, hold them.", "The DFT code gives the quasiparticle levels, and our own scripts extrapolate them in plane waves and k-points and interpolate them onto a denser mesh of k-points.", "Coordinates of k are in the reciprocal axes of the conventional cell."], "structure": {"cell": {"a": 4.603, "c": 14.594}, "sites": [["Sc", "3a", 0, 0, 0], ["Al", "3b", 0, 0, 0.5], ["B", "6c", 0, 0, 0.2425], ["O", "18f", 0.0226, 0.3097, 0.2443]], "relaxed_in": "r²SCAN", "starting_structure": "a calculated one, made by putting other elements into a structure from the Materials Project or the Crystallography Open Database and relaxing it with the learned potential PET-OMat"}, "values": {"band_gap_eV": 7.96, "gap_type": "indirect", "valence_top_at": "Γ", "conduction_bottom_at": "zone-boundary point k = (0, 0.5, 1)", "least_direct_gap_eV": 8.28, "least_direct_gap_at": "near k = (0.46, 0.1, 0.11)", "numerical_error_eV": 0.08, "quasiparticle_weight_at_valence_top": 0.8, "quasiparticle_weight_at_conduction_bottom": 0.8, "gap_between_the_same_states_in_r²SCAN_eV": 4.97, "gap_between_the_same_states_with_bare_exchange_eV": 18.0}, "ground_state": {"method": "r²SCAN", "program": "dft", "energy_above_hull_meV_per_atom": 2, "band_gap_eV": 4.97, "magnetic_order": "none"}, "notes_on_the_results": {"notes": ["On 64 k-points, with the screening and the empty bands cut off at 100 eV, G₀W₀'s gap is an unconverged 7.66 eV. Extrapolating the mesh, from 32 and 64 points, changes that by 0.00 eV. Extrapolating the basis, by runs with harder PAW files and cutoffs of up to 260 eV on a coarser mesh, and by a remainder that is fitted to higher cutoffs in small cells, changes it by +0.30 eV. The numerical error is about ±0.08 eV, mostly from the basis.", "Leaving out phonons usually makes so wide a gap wider than the real one, but G₀W₀ itself can fall short here, and the two errors then partly cancel: against measured gaps with the phonons' narrowing removed, G₀W₀ from r²SCAN was 0.3 eV too narrow in MgO and 0.9 in LiF."]}, "run_times": {"this_property": ["G₀W₀@r²SCAN quasiparticle energies with their ground state, 6 runs (10 atoms): from 8 s (2×2×2 k-mesh, 231 bands, 100 eV screening cutoff) to 49 s (2×2×2 k-mesh, 882 bands, 260 eV screening cutoff) on 4 vCPUs (Intel Xeon), summing to 2.3 min.", "r²SCAN single point with band energies (10 atoms, 100 k-points, bands at 10 k-points): 7 s on 4 vCPUs (Intel Xeon).", "Together these used 9.8 vCPU-minutes."]}}